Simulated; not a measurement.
{"formula": "BaIn2O4", "space_group": "P2_1/m", "property": "electronic permittivity and Born charges", "method": {"name": "HSE06 perturbation theory, with the ions held, on the structure from r²SCAN", "program": "dft", "known_error": "In our tests of HSE06 on 19 crystals without moments, the electronic permittivity was typically 2% from the measured one, and at worst 35% too low."}, "notes": ["Those differ slightly, which adds to the error of any difference between the runs, and can by itself fail a check.", "The indices and the reflectance, at normal incidence, hold well below the gap and above the vibrations, and the polarisability is by Clausius and Mossotti's relation. A single permittivity is a mean over directions, and the single index and the reflectance follow from the mean electronic permittivity. The principal indices are listed lowest first, and the birefringence is their spread.", "Tensors have x along a and y in the plane of a and b, and a Born tensor is that of the atom at its site's listed position, with a row for each direction of the field. An element's sites are numbered in the structure's order.", "The structure's stability wasn't tested in HSE06.", "The remaining notes are on the crystal's structure and ground state.", "The gap in r²SCAN is typically 20 to 30% too narrow, by our tests."], "caution": "Some of these results are doubtful; see the notes after them.", "structure": {"cell": {"a": 6.379, "b": 4.352, "c": 8.09, "beta": 101.19}, "sites": [["Ba", "2e", 0.2315, 0.25, 0.4267], ["In", "2e", 0.3457, 0.25, 0.8684], ["In", "2e", 0.8442, 0.25, 0.8883], ["O", "2e", 0.0396, 0.25, 0.6946], ["O", "2e", 0.1454, 0.25, 0.0702], ["O", "2e", 0.5593, 0.25, 0.6895], ["O", "2e", 0.6376, 0.25, 0.0693]], "relaxed_in": "r²SCAN", "starting_structure": "a calculated one from the Open Quantum Materials Database"}, "values": {"electronic_permittivity": 3.73, "refractive_index": 1.93, "principal_refractive_indices": [1.916, 1.919, 1.962], "birefringence": 0.045, "reflectance_below_the_gap": 0.101, "electronic_polarisability_Å3_per_formula_unit": 12.5, "electronic_permittivity_tensor": [[3.85, 0, 0], [0, 3.68, 0], [0, 0, 3.67]], "born_charges_e": [{"site": "Ba", "mean": 2.68, "tensor": [[2.46, 0, 0.01], [0, 2.46, 0], [0.01, 0, 3.12]]}, {"site": "In1", "mean": 3.22, "tensor": [[3.6, 0, 0], [0, 3.25, 0], [-0.06, 0, 2.81]]}, {"site": "In2", "mean": 3.18, "tensor": [[3.39, 0, 0], [0, 3.35, 0], [0.07, 0, 2.8]]}, {"site": "O1", "mean": -2.31, "tensor": [[-2.7, 0, 0.11], [0, -1.75, 0], [0.12, 0, -2.49]]}, {"site": "O2", "mean": -2.29, "tensor": [[-1.98, 0, 0], [0, -2.79, 0], [-0.05, 0, -2.11]]}, {"site": "O3", "mean": -2.31, "tensor": [[-2.69, 0, -0.12], [0, -1.76, 0], [-0.13, 0, -2.48]]}, {"site": "O4", "mean": -2.17, "tensor": [[-2.07, 0, -0.01], [0, -2.76, 0], [0.05, 0, -1.66]]}]}, "ground_state": {"method": "r²SCAN", "program": "dft", "energy_above_hull_meV_per_atom": 0, "magnetic_order": "none"}, "notes_on_the_results": {"notes": ["The field's k-mesh was a little too coarse. So HSE06's response is corrected by two thirds of the change that r²SCAN shows from that mesh to a converged one, since HSE06's electronic permittivity changed by about that share in our tests. Uncorrected, the mean electronic permittivity is 3.72."]}, "run_times": {"this_property": ["HSE06 single point (14 atoms, 24 k-points): 17 s on 16 vCPUs (AMD EPYC).", "HSE06 DFPT permittivity and Born charges with their ground state (14 atoms, 24 k-points): 8.4 min on 16 vCPUs (AMD EPYC).", "r²SCAN DFPT permittivity and Born charges with their ground state (14 atoms, 24 k-points): 41 s on 16 vCPUs (AMD EPYC).", "r²SCAN DFPT permittivity and Born charges with their ground state (14 atoms, 72 k-points, further k-points of its own for the field's response): 19 s on 16 vCPUs (AMD EPYC).", "Together these used 2.6 vCPU-hours."]}}